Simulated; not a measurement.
{"material": "amorphous Al₁O₀.₆N₀.₆ on monolayer WSe₂", "family": "amorphous insulators on monolayer channels", "design": {"channel": "WSe2", "host": "Al", "guest": null, "share": 0.3, "nitrogen": 0.5}, "what": "one periodic stack of amorphous Al₁O₀.₆N₀.₆ and monolayer WSe₂, with two interfaces", "formula": "Al74W12H8N46O46Se24", "method": "A stack is periodic, with one perfect trigonal prismatic sheet of 12 formula units between the two faces of a film of the insulator. The film was melted and quenched alone by the learned potential PET-MAD, with every mass set to 25 u, and four hydrogens on each face, which extra anions balance (two H₂O in an oxide). Restraints kept it within 21 Å, the anions apart, and each hydrogen on an anion near its face. That potential, with D3's dispersion, laid the sheet on the film and set the stack's height. Then r²SCAN+rVV10 relaxed its atoms for up to about eight steps at Γ, and r²SCAN at one other k-point lined up the sheet and the film's middle by the potentials at their atoms. The insulator's edges are medians over 6 cells of the glass alone, which PET-MAD quenched and r²SCAN relaxed. They are from PBE0 with 1/ε∞ of exact exchange, in one snapshot of PET-MAD's zero-point and 300 K vibrations. The sheet is cut from the 2H crystal, as r²SCAN+rVV10 relaxes that. Its edges are the free sheet's in HSE06, each moved as spin–orbit coupling moves r²SCAN's. The code is our DFT code, but for the crystal, the spin–orbit shifts and the glass's ε∞, which are VASP's.", "check_against_measurements": {"summary": "This method failed its check, against 20 barriers for holes by photoemission on MoS₂ and WS₂ of one or more layers. A change of insulator was 1.31 eV off (root mean square), where 0.5 was allowed and predicting no change gives 1.28. The values were 1.0 eV off, and the worst, one each of TiO₂ and ZnO, 2.5 eV. Three changes of channel on silica were 0.95 eV off, against 0.57. Six conduction edges by internal photoemission were from 0.4 eV too low to 1.4 eV too high. These figures are from before hydrogen was tethered to the anions in the melt. The channel's gap, which the barrier for electrons subtracts, is unchecked, as are the density, the permittivity and the bonds.", "properties": {}}, "caveats": ["The barriers rest on the dipoles of the film's faces, which the potential and the assumed amount of hydrogen set, and the standard errors leave that out. The potential feels no long-range field, and nothing keeps a film unpolarised. So a stack's barriers are for the film's middle, between faces whose own can differ by 2 eV. An insulator that is grown on a sheet may meet it quite differently, and its screening of the sheet's gap isn't included.", "A stack has a gap if r²SCAN gives it over 0.3 eV at its one k-point. The others are averaged in, and the mean is unsound if they are the majority.", "By our own rule, a cell is partly crystallised if its cations' strongest Bragg peak is over half a perfect crystal's. Glassy ones have 0.15 to 0.4 of it, and some lie between.", "The hybrid's gaps of these glasses can miss those of real films by about 2 eV either way. Silica's is 9.9 eV against a measured 8.9 (Afanas'ev and Stesmans, 2000).", "The quick quench leaves defects in some films, such as molecules of water, or silicon with under four anions."], "this_stack": {"electron_barrier_ev": 1.186, "hole_barrier_ev": 1.747, "r2scan_gap_at_one_k_point_ev": 1.982}, "mean_of_all_stacks": {"electron_barrier_ev": 1.141, "hole_barrier_ev": 1.794, "percent_with_a_gap": 100.0}, "partly_crystallised": false, "strongest_bragg_peak_of_the_cations": 0.208, "closest_pair_across_without_hydrogen": {"atoms": "Se–O", "angstrom": 2.71}, "hydrogens_on_no_anion": 0, "oxygens_with_two_or_more_hydrogens": 0, "quench_ps": 14.4, "structure_from_learned_potential": {"lattice_angstrom": [[11.424, 0.0, 0.0], [-5.712, 9.894, 0.0], [0.0, 0.0, 26.27]], "sites_fractional": [["W", 0.1935, 0.679, 0.0576], ["Se", 0.8574, 0.3444, 0.9933], ["Se", 0.8618, 0.3448, 0.1184], ["W", 0.3573, 0.0113, 0.0587], ["Se", 0.0248, 0.6801, 0.9961], ["Se", 0.0239, 0.6779, 0.1199], ["W", 0.1903, 0.1772, 0.0579], ["Se", 0.8575, 0.8439, 0.9942], ["Se", 0.8569, 0.845, 0.1215], ["W", 0.3577, 0.5118, 0.0576], ["Se", 0.0248, 0.1761, 0.9936], ["Se", 0.0237, 0.1788, 0.1205], ["W", 0.5253, 0.8447, 0.0584], ["Se", 0.1933, 0.5133, 0.9933], ["Se", 0.1899, 0.5104, 0.1203], ["W", 0.5225, 0.344, 0.0584], ["Se", 0.1915, 0.0107, 0.9951], ["Se", 0.1907, 0.012, 0.1221], ["W", 0.6902, 0.6783, 0.0579], ["Se", 0.3565, 0.3438, 0.9943], ["Se", 0.3561, 0.3447, 0.1214], ["W", 0.8576, 0.0109, 0.0575], ["Se", 0.5243, 0.6785, 0.9942], ["Se", 0.5237, 0.6773, 0.1217], ["W", 0.6912, 0.1772, 0.0574], ["Se", 0.3609, 0.8473, 0.9954], ["Se", 0.3577, 0.8445, 0.1218], ["W", 0.856, 0.5104, 0.0572], ["Se", 0.5233, 0.1777, 0.9949], ["Se", 0.5255, 0.1784, 0.1213], ["W", 0.0243, 0.8471, 0.0584], ["Se", 0.6873, 0.5097, 0.9953], ["Se", 0.6911, 0.5115, 0.1209], ["W", 0.0269, 0.3448, 0.0558], ["Se", 0.6909, 0.0105, 0.9941], ["Se", 0.6923, 0.0123, 0.1213], ["N", 0.2799, 0.9466, 0.6505], ["Al", 0.9741, 0.0732, 0.7266], ["N", 0.2677, 0.8442, 0.2918], ["N", 0.1626, 0.09, 0.3674], ["Al", 0.913, 0.1544, 0.8137], ["N", 0.2766, 0.3238, 0.7199], ["Al", 0.9076, 0.3766, 0.5597], ["O", 0.0105, 0.803, 0.7261], ["Al", 0.9452, 0.0685, 0.5375], ["Al", 0.1594, 0.6344, 0.7235], ["N", 0.8713, 0.3287, 0.4919], ["Al", 0.8234, 0.9532, 0.4222], ["Al", 0.4347, 0.5705, 0.8218], ["O", 0.0757, 0.9423, 0.2614], ["Al", 0.4053, 0.4926, 0.6967], ["O", 0.6068, 0.5861, 0.4584], ["Al", 0.1916, 0.7536, 0.3568], ["Al", 0.2072, 0.5252, 0.407], ["O", 0.1258, 0.6959, 0.7815], ["Al", 0.7273, 0.1475, 0.3927], ["Al", 0.3588, 0.9182, 0.4354], ["O", 0.5415, 0.4602, 0.6847], ["O", 0.6505, 0.0862, 0.4561], ["O", 0.749, 0.7917, 0.7075], ["O", 0.5565, 0.3273, 0.2722], ["N", 0.4288, 0.4772, 0.3114], ["Al", 0.1708, 0.2647, 0.8691], ["Al", 0.8725, 0.4654, 0.6554], ["Al", 0.3583, 0.165, 0.3816], ["O", 0.5634, 0.1133, 0.7422], ["N", 0.5817, 0.9789, 0.6514], ["N", 0.8399, 0.5874, 0.8914], ["N", 0.7696, 0.62, 0.7769], ["Al", 0.5653, 0.4342, 0.3289], ["N", 0.3551, 0.5224, 0.5327], ["O", 0.9709, 0.0256, 0.792], ["N", 0.4147, 0.9518, 0.8122], ["O", 0.3925, 0.8601, 0.3767], ["N", 0.0342, 0.623, 0.2455], ["Al", 0.2028, 0.2303, 0.4666], ["O", 0.3331, 0.7647, 0.7067], ["O", 0.7327, 0.3517, 0.2057], ["N", 0.7991, 0.693, 0.5379], ["Al", 0.706, 0.7856, 0.5646], ["N", 0.856, 0.4994, 0.5837], ["Al", 0.0747, 0.2052, 0.3699], ["O", 0.5905, 0.7738, 0.5145], ["Al", 0.3019, 0.834, 0.542], ["O", 0.5145, 0.3123, 0.7713], ["Al", 0.4173, 0.648, 0.5904], ["Al", 0.4397, 0.6288, 0.285], ["N", 0.3802, 0.291, 0.4932], ["Al", 0.5368, 0.4065, 0.4535], ["N", 0.1644, 0.1083, 0.8812], ["Al", 0.6484, 0.4637, 0.7383], ["O", 0.7969, 0.1921, 0.5722], ["N", 0.0529, 0.5416, 0.6717], ["Al", 0.349, 0.1001, 0.6134], ["O", 0.2331, 0.541, 0.7466], ["N", 0.9006, 0.6062, 0.4408], ["Al", 0.1791, 0.3751, 0.764], ["Al", 0.1903, 0.2306, 0.6609], ["N", 0.0898, 0.2371, 0.3003], ["Al", 0.3782, 0.452, 0.3817], ["O", 0.2666, 0.1002, 0.7852], ["Al", 0.6178, 0.1513, 0.678], ["O", 0.3959, 0.0916, 0.4373], ["Al", 0.9306, 0.2347, 0.2768], ["Al", 0.6743, 0.9018, 0.6918], ["Al", 0.6662, 0.7156, 0.7674], ["O", 0.5567, 0.444, 0.5773], ["O", 0.7862, 0.5335, 0.6897], ["N", 0.4678, 0.3535, 0.3896], ["O", 0.3236, 0.5324, 0.6432], ["Al", 0.4788, 0.6297, 0.4769], ["Al", 0.9206, 0.2512, 0.6949], ["Al", 0.5022, 0.7867, 0.3743], ["O", 0.8137, 0.0689, 0.2627], ["Al", 0.0896, 0.8024, 0.2749], ["Al", 0.3831, 0.3761, 0.5534], ["Al", 0.1663, 0.4444, 0.5157], ["N", 0.8209, 0.9612, 0.5901], ["Al", 0.2817, 0.7824, 0.8302], ["O", 0.0155, 0.2479, 0.8637], ["Al", 0.1149, 0.9029, 0.6744], ["N", 0.402, 0.6158, 0.4106], ["O", 0.4141, 0.1163, 0.3307], ["Al", 0.5862, 0.0005, 0.7877], ["N", 0.2019, 0.3489, 0.4103], ["O", 0.3097, 0.0272, 0.5471], ["N", 0.9863, 0.811, 0.8402], ["O", 0.5535, 0.0529, 0.2577], ["N", 0.4879, 0.5988, 0.7521], ["O", 0.5641, 0.187, 0.5364], ["O", 0.6213, 0.0387, 0.3454], ["O", 0.7407, 0.0728, 0.8169], ["N", 0.1087, 0.7734, 0.5307], ["Al", 0.702, 0.1841, 0.5134], ["N", 0.7929, 0.2853, 0.6702], ["N", 0.814, 0.3139, 0.2924], ["O", 0.641, 0.8652, 0.4164], ["Al", 0.0783, 0.6829, 0.4654], ["N", 0.6281, 0.6901, 0.8416], ["O", 0.1446, 0.5554, 0.4671], ["Al", 0.5038, 0.3509, 0.6343], ["Al", 0.4407, 0.9862, 0.3164], ["N", 0.0766, 0.0486, 0.676], ["N", 0.0785, 0.2501, 0.5065], ["N", 0.5397, 0.7973, 0.3036], ["O", 0.348, 0.7628, 0.5944], ["O", 0.021, 0.3892, 0.2389], ["Al", 0.7985, 0.6879, 0.4667], ["Al", 0.7587, 0.0683, 0.6208], ["N", 0.4198, 0.87, 0.4906], ["N", 0.8322, 0.0618, 0.6876], ["O", 0.5815, 0.7145, 0.6131], ["Al", 0.4253, 0.1535, 0.5011], ["N", 0.0023, 0.2495, 0.7549], ["Al", 0.9242, 0.2048, 0.465], ["N", 0.7469, 0.5401, 0.3374], ["Al", 0.0169, 0.7138, 0.8908], ["Al", 0.714, 0.5015, 0.5486], ["O", 0.2828, 0.2266, 0.2565], ["N", 0.9559, 0.7914, 0.6321], ["Al", 0.4226, 0.0953, 0.7795], ["N", 0.1815, 0.7356, 0.8878], ["Al", 0.1395, 0.0918, 0.2939], ["Al", 0.6082, 0.9186, 0.4789], ["O", 0.1357, 0.0407, 0.4684], ["N", 0.8227, 0.0185, 0.4872], ["N", 0.8873, 0.8293, 0.4149], ["Al", 0.65, 0.2327, 0.2558], ["Al", 0.6533, 0.9797, 0.2862], ["Al", 0.39, 0.8709, 0.6519], ["O", 0.675, 0.4162, 0.4881], ["N", 0.1522, 0.5736, 0.3486], ["O", 0.5155, 0.2056, 0.6438], ["O", 0.0723, 0.2956, 0.6514], ["O", 0.0862, 0.4567, 0.5719], ["N", 0.322, 0.2562, 0.6117], ["Al", 0.7909, 0.4068, 0.3427], ["Al", 0.8796, 0.6779, 0.3747], ["O", 0.0583, 0.0141, 0.5634], ["O", 0.3753, 0.6918, 0.8211], ["Al", 0.1412, 0.4707, 0.637], ["N", 0.8987, 0.1384, 0.3961], ["O", 0.2781, 0.5325, 0.2562], ["O", 0.0304, 0.7533, 0.3385], ["Al", 0.1299, 0.5386, 0.2792], ["O", 0.5832, 0.86, 0.7515], ["Al", 0.0858, 0.9341, 0.4103], ["Al", 0.0901, 0.9967, 0.8264], ["N", 0.299, 0.3855, 0.8237], ["Al", 0.4096, 0.7083, 0.7524], ["Al", 0.9504, 0.6954, 0.5742], ["Al", 0.8511, 0.7141, 0.6905], ["Al", 0.8127, 0.4207, 0.4511], ["Al", 0.1378, 0.9518, 0.5243], ["Al", 0.2614, 0.367, 0.2772], ["N", 0.7477, 0.3125, 0.398], ["Al", 0.9593, 0.9538, 0.6216], ["Al", 0.89, 0.4354, 0.2365], ["Al", 0.9783, 0.7157, 0.7827], ["Al", 0.7828, 0.6679, 0.8468], ["Al", 0.3457, 0.2826, 0.7761], ["N", 0.1742, 0.8283, 0.4213], ["H", 0.0733, 0.6432, 0.2092], ["H", 0.6027, 0.3925, 0.2448], ["H", 0.3725, 0.2358, 0.2578], ["H", 0.2979, 0.7939, 0.2679], ["H", 0.6291, 0.7651, 0.8631], ["H", 0.2499, 0.1096, 0.8926], ["H", 0.7908, 0.4956, 0.9078], ["H", 0.2241, 0.7189, 0.9186]]}, "structure_after_r2scan": {"lattice_angstrom": [[11.424, 0.0, 0.0], [-5.712, 9.894, 0.0], [0.0, 0.0, 26.27]], "sites_fractional": [["W", 0.2071, 0.7178, 0.0579], ["Se", 0.8726, 0.384, 0.9948], ["Se", 0.8776, 0.3858, 0.1202], ["W", 0.3713, 0.0497, 0.0592], ["Se", 0.0357, 0.7184, 0.996], ["Se", 0.0391, 0.7189, 0.1207], ["W", 0.2057, 0.2166, 0.0595], ["Se", 0.8707, 0.8844, 0.9953], ["Se", 0.8728, 0.8858, 0.1234], ["W", 0.3729, 0.5512, 0.0595], ["Se", 0.0399, 0.216, 0.9951], ["Se", 0.0393, 0.2184, 0.1227], ["W", 0.5396, 0.8855, 0.0596], ["Se", 0.2089, 0.5506, 0.9949], ["Se", 0.2055, 0.5516, 0.1222], ["W", 0.5385, 0.3836, 0.0601], ["Se", 0.2065, 0.0513, 0.9958], ["Se", 0.2056, 0.0506, 0.1234], ["W", 0.7063, 0.7176, 0.06], ["Se", 0.3724, 0.3838, 0.996], ["Se", 0.3716, 0.3841, 0.1234], ["W", 0.8719, 0.0511, 0.0592], ["Se", 0.5402, 0.7185, 0.9962], ["Se", 0.5392, 0.7182, 0.1234], ["W", 0.7061, 0.2176, 0.059], ["Se", 0.3744, 0.8855, 0.9951], ["Se", 0.3709, 0.8828, 0.1228], ["W", 0.8696, 0.5498, 0.0586], ["Se", 0.5386, 0.2177, 0.9957], ["Se", 0.5382, 0.2151, 0.1226], ["W", 0.0384, 0.8874, 0.059], ["Se", 0.7021, 0.5501, 0.9962], ["Se", 0.7059, 0.5501, 0.1237], ["W", 0.0421, 0.3849, 0.0577], ["Se", 0.7056, 0.0511, 0.9955], ["Se", 0.7064, 0.0526, 0.1232], ["N", 0.285, 0.9475, 0.6544], ["Al", 0.9687, 0.064, 0.7275], ["N", 0.2641, 0.8371, 0.291], ["N", 0.1601, 0.0827, 0.367], ["Al", 0.9068, 0.153, 0.8139], ["N", 0.2836, 0.3246, 0.7174], ["Al", 0.9042, 0.37, 0.5603], ["O", 0.0168, 0.8096, 0.7289], ["Al", 0.9429, 0.0609, 0.5372], ["Al", 0.1569, 0.6252, 0.7243], ["N", 0.8676, 0.3214, 0.4924], ["Al", 0.8208, 0.9461, 0.4221], ["Al", 0.4334, 0.554, 0.8203], ["O", 0.0697, 0.9325, 0.2614], ["Al", 0.4086, 0.4953, 0.695], ["O", 0.6044, 0.5788, 0.4583], ["Al", 0.1884, 0.7449, 0.356], ["Al", 0.204, 0.5172, 0.406], ["O", 0.1153, 0.6805, 0.7828], ["Al", 0.7252, 0.1401, 0.3923], ["Al", 0.3558, 0.9107, 0.4349], ["O", 0.5472, 0.4697, 0.68], ["O", 0.6494, 0.0808, 0.4563], ["O", 0.7493, 0.7936, 0.7076], ["O", 0.5542, 0.3187, 0.2723], ["N", 0.4259, 0.4688, 0.3111], ["Al", 0.1707, 0.2507, 0.8644], ["Al", 0.8728, 0.4632, 0.6562], ["Al", 0.3557, 0.1574, 0.3814], ["O", 0.5484, 0.0979, 0.7425], ["N", 0.5814, 0.9742, 0.6532], ["N", 0.8261, 0.5485, 0.8862], ["N", 0.7766, 0.63, 0.7733], ["Al", 0.5633, 0.4263, 0.3285], ["N", 0.3513, 0.5156, 0.5316], ["O", 0.9401, 0.0032, 0.7936], ["N", 0.3991, 0.9153, 0.8089], ["O", 0.3892, 0.8522, 0.3762], ["N", 0.0308, 0.6135, 0.2443], ["Al", 0.1993, 0.2229, 0.4663], ["O", 0.3326, 0.7576, 0.7078], ["O", 0.7278, 0.3423, 0.2053], ["N", 0.7989, 0.6876, 0.5379], ["Al", 0.7039, 0.7787, 0.5642], ["N", 0.8539, 0.4937, 0.5839], ["Al", 0.072, 0.198, 0.3696], ["O", 0.5887, 0.7674, 0.5135], ["Al", 0.3, 0.8297, 0.5419], ["O", 0.5358, 0.3482, 0.771], ["Al", 0.4144, 0.643, 0.5891], ["Al", 0.4358, 0.6209, 0.2851], ["N", 0.3764, 0.2831, 0.4924], ["Al", 0.5352, 0.3993, 0.4533], ["N", 0.155, 0.0906, 0.8786], ["Al", 0.6543, 0.4768, 0.7343], ["O", 0.7912, 0.1853, 0.5731], ["N", 0.054, 0.5401, 0.6707], ["Al", 0.3512, 0.0972, 0.6143], ["O", 0.229, 0.5329, 0.7482], ["N", 0.8983, 0.5996, 0.4404], ["Al", 0.1837, 0.3669, 0.7626], ["Al", 0.1901, 0.2276, 0.6609], ["N", 0.0873, 0.2291, 0.3], ["Al", 0.3755, 0.4436, 0.3815], ["O", 0.2829, 0.1017, 0.7738], ["Al", 0.6172, 0.1497, 0.68], ["O", 0.3922, 0.0836, 0.4374], ["Al", 0.9282, 0.2263, 0.2759], ["Al", 0.6744, 0.9034, 0.695], ["Al", 0.666, 0.7192, 0.7684], ["O", 0.5538, 0.4368, 0.5751], ["O", 0.7923, 0.5388, 0.6883], ["N", 0.4664, 0.346, 0.3893], ["O", 0.3214, 0.5295, 0.6419], ["Al", 0.4765, 0.6233, 0.4761], ["Al", 0.9217, 0.2477, 0.6957], ["Al", 0.4998, 0.7798, 0.3739], ["O", 0.8112, 0.06, 0.2624], ["Al", 0.085, 0.7926, 0.2739], ["Al", 0.3805, 0.3695, 0.5527], ["Al", 0.1623, 0.4371, 0.515], ["N", 0.8193, 0.9549, 0.5898], ["Al", 0.268, 0.7516, 0.8328], ["O", 0.0137, 0.2318, 0.8646], ["Al", 0.1171, 0.9039, 0.676], ["N", 0.3995, 0.6081, 0.4097], ["O", 0.4113, 0.1071, 0.3311], ["Al", 0.5808, 0.9952, 0.7901], ["N", 0.1997, 0.3416, 0.4098], ["O", 0.3059, 0.018, 0.5481], ["N", 0.9659, 0.7855, 0.8457], ["O", 0.5506, 0.0443, 0.2577], ["N", 0.4886, 0.5995, 0.7512], ["O", 0.5578, 0.1775, 0.537], ["O", 0.6191, 0.0309, 0.3451], ["O", 0.7357, 0.0845, 0.8182], ["N", 0.1064, 0.7665, 0.5305], ["Al", 0.6975, 0.1785, 0.5139], ["N", 0.7929, 0.2847, 0.674], ["N", 0.813, 0.3059, 0.2912], ["O", 0.6385, 0.8587, 0.4161], ["Al", 0.0754, 0.6758, 0.4652], ["N", 0.6216, 0.6694, 0.8424], ["O", 0.1404, 0.547, 0.466], ["Al", 0.5037, 0.3496, 0.6336], ["Al", 0.4376, 0.9772, 0.316], ["N", 0.0749, 0.0459, 0.6764], ["N", 0.0747, 0.2422, 0.5061], ["N", 0.5361, 0.7896, 0.3033], ["O", 0.3476, 0.7609, 0.5944], ["O", 0.0183, 0.3795, 0.2375], ["Al", 0.7964, 0.6811, 0.4666], ["Al", 0.7563, 0.0599, 0.6209], ["N", 0.4174, 0.8634, 0.4902], ["N", 0.8324, 0.0599, 0.6875], ["O", 0.5776, 0.7051, 0.6109], ["Al", 0.4197, 0.1446, 0.5013], ["N", 0.0053, 0.2398, 0.7554], ["Al", 0.9194, 0.1971, 0.4652], ["N", 0.745, 0.5315, 0.337], ["Al", 0.0004, 0.6807, 0.8917], ["Al", 0.7127, 0.4957, 0.5482], ["O", 0.2798, 0.2178, 0.2562], ["N", 0.9595, 0.7894, 0.6337], ["Al", 0.3853, 0.0346, 0.7696], ["N", 0.1677, 0.7092, 0.8898], ["Al", 0.1359, 0.083, 0.2934], ["Al", 0.6067, 0.9128, 0.4787], ["O", 0.1326, 0.0324, 0.4684], ["N", 0.8192, 0.0104, 0.4872], ["N", 0.8849, 0.8221, 0.4142], ["Al", 0.6467, 0.2239, 0.2557], ["Al", 0.6507, 0.9713, 0.2859], ["Al", 0.3901, 0.8653, 0.6531], ["O", 0.6735, 0.4088, 0.4877], ["N", 0.1502, 0.565, 0.3472], ["O", 0.517, 0.2052, 0.6445], ["O", 0.0716, 0.2927, 0.6517], ["O", 0.0831, 0.45, 0.5712], ["N", 0.3212, 0.2506, 0.6109], ["Al", 0.7918, 0.4002, 0.3415], ["Al", 0.8767, 0.67, 0.3742], ["O", 0.0558, 0.0078, 0.5635], ["O", 0.3691, 0.6703, 0.8248], ["Al", 0.1401, 0.4668, 0.6363], ["N", 0.8963, 0.1312, 0.3961], ["O", 0.2759, 0.5234, 0.2551], ["O", 0.0268, 0.7431, 0.3377], ["Al", 0.1272, 0.5293, 0.2777], ["O", 0.5893, 0.858, 0.7561], ["Al", 0.0832, 0.9271, 0.41], ["Al", 0.033, 0.9638, 0.8371], ["N", 0.2988, 0.3702, 0.8206], ["Al", 0.4091, 0.7069, 0.7564], ["Al", 0.9489, 0.6902, 0.5756], ["Al", 0.8552, 0.7177, 0.6936], ["Al", 0.8109, 0.4137, 0.4505], ["Al", 0.1342, 0.9446, 0.5247], ["Al", 0.2589, 0.3583, 0.2765], ["N", 0.7475, 0.3062, 0.397], ["Al", 0.9581, 0.949, 0.6222], ["Al", 0.8873, 0.4256, 0.2343], ["Al", 0.9754, 0.7123, 0.7835], ["Al", 0.7694, 0.6381, 0.845], ["Al", 0.3616, 0.2796, 0.7712], ["N", 0.1713, 0.8206, 0.4205], ["H", 0.0707, 0.6339, 0.2082], ["H", 0.5989, 0.3824, 0.2443], ["H", 0.369, 0.2265, 0.2569], ["H", 0.2946, 0.787, 0.2671], ["H", 0.621, 0.7347, 0.8686], ["H", 0.2364, 0.079, 0.8847], ["H", 0.7809, 0.4504, 0.8966], ["H", 0.2059, 0.6845, 0.9199]]}, "definitions": "The barrier for holes is the channel's valence edge less the insulator's, and that for electrons is the insulator's conduction edge less the channel's. By our own rule, the glass's valence edge passes over one filled level for every 20 anions, which in oxides usually puts it 0.2 to 0.7 eV under the highest, and with nitrogen can put it further. Its conduction edge passes over up to as many empty levels that are spread over fewer than ten atoms.", "run_times": ["r²SCAN and HSE06 on the channel in our DFT code, 2 runs (3 to 12 atoms): 24 to 45 s each on 16 vCPUs (AMD EPYC, Intel Xeon).", "melt, quench and vibrations of the glass with PET-MAD, 6 runs (132 atoms): 2,852 to 2,933 s each on 4 vCPUs (AMD EPYC).", "r²SCAN relaxation of the glass in our DFT code, 6 runs (132 atoms): 133 to 817 s each on 16 vCPUs (AMD EPYC, Intel Xeon).", "levels of the glass in our DFT code, once with HSE06 and twice with dielectric-dependent PBE0, 6 runs (132 atoms): 118 to 254 s each on 16 vCPUs (AMD EPYC, Intel Xeon).", "melt and quench of the film with PET-MAD, 16 runs (174 atoms): 2,752 to 4,100 s each on 4 vCPUs (AMD EPYC).", "relaxation of the sheet on the film with PET-MAD and D3, 16 runs (210 atoms): 309 to 1,472 s each on 4 vCPUs (AMD EPYC, Intel Xeon).", "r²SCAN+rVV10 relaxation of the stack in our DFT code, 16 runs (210 atoms): 64 to 132 s each on 16 vCPUs (AMD EPYC, Intel Xeon)."]}